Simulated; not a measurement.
{"formula": "Y8PtGe3Te4", "space_group": "R-3m", "property": "Bader charges", "method": {"name": "r²SCAN+rVV10, with Bader's analysis of the density", "program": "our DFT code", "known_error": "In our tests on over 100 crystals, our DFT code's and VASP's mean charges of an element differed by 0.01 e in the median, and by about 0.3 e at most, in perchlorates, where our DFT code's match a calculation with all the electrons."}, "notes": ["A Bader charge is not an oxidation state: in a salt it's usually smaller, and in an alloy it also counts how the atoms share the space.", "Our own script averages the atoms' charges, and gives any maximum of the density on a bond between two like atoms of a non-metal or metalloid to those atoms.", "Electrons between the atoms, as in an electride, count as an atom's unless the density has a maximum there.", "The values leave out spin–orbit coupling."], "structure": {"cell": {"a": 8.418, "c": 21.272}, "sites": [["Y", "6c", 0, 0, 0.2599], ["Y", "18h", 0.1668, 0.8332, 0.5939], ["Pt", "3a", 0, 0, 0], ["Ge", "9e", 0.5, 0, 0], ["Te", "3b", 0, 0, 0.5], ["Te", "9d", 0.5, 0, 0.5]], "relaxed_in": "r²SCAN+rVV10", "starting_structure": "a calculated one from the Alexandria database"}, "values": {"mean_charges_e": {"Y": 1.74, "Pt": -2.06, "Ge": -2.09, "Te": -1.4}, "mean_basin_volumes_Å3": {"Y": 16.4, "Pt": 35.8, "Ge": 35.4, "Te": 40.4}}, "ground_state": {"method": "r²SCAN+rVV10", "program": "our DFT code", "energy_above_hull_meV_per_atom": 53, "magnetic_order": "none"}, "notes_on_the_results": {"notes": ["The remaining notes are on the crystal's structure and ground state.", "Spin–orbit coupling takes the ground state's density of states at the Fermi level from 0.37 to 0.23 per eV per atom."]}, "run_times": {"this_property": ["Our DFT code, r²SCAN+rVV10 single point with Bader charges (16 atoms, 8×8×8 k-mesh): 44 s on 16 vCPUs (Intel Xeon)."]}}